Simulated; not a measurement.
{"formula": "Ca3Ni6Sb5", "space_group": "Pmmn", "property": "electric field gradients and quadrupole couplings", "method": {"name": "r²SCAN", "program": "our DFT code", "known_error": "In our tests on 74 crystals, 83 quadrupole couplings of various elements lay typically 10% from the measured ones, and within 25% four times in five, though small ones can be far off."}, "notes": ["The gradients are for atoms at rest. Vzz is the tensor's principal value of largest size. A coupling is the size of eQVzz/h, for the isotope's tabulated quadrupole moment Q (Stone, IAEA, INDC(NDS)-0833, 2021). A site's number counts its element's sites in the structure's order.", "Spin–orbit coupling is left out, which can move the gradients at and beside Sb. In our tests it moved some heavy elements' by next to nothing, and Bi's in Bi₂Se₃ by over half.", "The gradient at Ni1, Ni2, Ni3 and Ni4 is less sure than the known error says. In our repeats of gradients over 0.3 × 10²¹ V/m² that passed our other checks, our DFT code's and VASP's sizes differed by over a quarter at 17 of 48 sites of Ni and 12 of 44 of Ir, against 4% of all others."], "caution": "Some of these results are doubtful; see the notes after them.", "structure": {"origin_choice": 2, "cell": {"a": 4.195, "b": 12.578, "c": 10.199}, "sites": [["Ca", "2a", 0.25, 0.25, 0.2463], ["Ca", "4e", 0.25, 0.5833, 0.2535], ["Ni", "2b", 0.25, 0.75, -0.0064], ["Ni", "2b", 0.25, 0.75, 0.5065], ["Ni", "4e", 0.25, 0.0818, 1.0037], ["Ni", "4e", 0.25, 0.57, 0.6148], ["Sb", "2a", 0.25, 0.25, 0.8709], ["Sb", "4e", 0.25, 0.1192, 0.5116], ["Sb", "4e", 0.25, 0.5809, 0.8611]], "relaxed_in": "r²SCAN", "starting_structure": "a calculated one from the Alexandria database"}, "values": {"sites": {"Ca1": {"Vzz_1e21_V_per_m2": -0.63, "asymmetry": 0.01, "isotope": "43Ca", "quadrupole_coupling_size_MHz": 0.62, "highest_NQR_line_MHz": 0.133}, "Ca2": {"Vzz_1e21_V_per_m2": -0.48, "asymmetry": 0.64, "isotope": "43Ca", "quadrupole_coupling_size_MHz": 0.475, "highest_NQR_line_MHz": 0.097}, "Ni1": {"Vzz_1e21_V_per_m2": -1.38, "asymmetry": 0.89, "isotope": "61Ni", "quadrupole_coupling_size_MHz": 5.41, "highest_NQR_line_MHz": 3.04}, "Ni2": {"Vzz_1e21_V_per_m2": 2.59, "asymmetry": 0.5, "isotope": "61Ni", "quadrupole_coupling_size_MHz": 10.1, "highest_NQR_line_MHz": 5.27}, "Ni3": {"Vzz_1e21_V_per_m2": 1.25, "asymmetry": 0.57, "isotope": "61Ni", "quadrupole_coupling_size_MHz": 4.9, "highest_NQR_line_MHz": 2.58}, "Ni4": {"Vzz_1e21_V_per_m2": 1.57, "asymmetry": 0.91, "isotope": "61Ni", "quadrupole_coupling_size_MHz": 6.16, "highest_NQR_line_MHz": 3.48}, "Sb1": {"Vzz_1e21_V_per_m2": 8.2, "asymmetry": 0.03, "Vzz_axis": "along c", "isotope": "121Sb", "quadrupole_coupling_size_MHz": 108, "highest_NQR_line_MHz": 32.3}, "Sb2": {"Vzz_1e21_V_per_m2": 16.3, "asymmetry": 0.24, "Vzz_axis": "at 70° to its shortest bond (to Ni)", "isotope": "121Sb", "quadrupole_coupling_size_MHz": 213, "highest_NQR_line_MHz": 63.3}, "Sb3": {"Vzz_1e21_V_per_m2": -1.73, "asymmetry": 0.74, "Vzz_axis": "along a", "isotope": "121Sb", "quadrupole_coupling_size_MHz": 22.7, "highest_NQR_line_MHz": 6.26}}}, "ground_state": {"method": "r²SCAN", "program": "our DFT code", "energy_above_hull_meV_per_atom": 7, "magnetic_order": "none"}, "notes_on_the_results": {"notes": ["At Sb3, a coarser mesh of k-points changes the gradient by 11%.", "By Löwdin's projections, Sb1's p orbital along the axis of Vzz holds 1.23 electrons, and the two across it 1.32 each on average; Sb2's p orbital along the axis of Vzz holds 1.14 electrons, and the two across it 1.32 each on average; Sb3's p orbital along the axis of Vzz holds 1.30 electrons, and the two across it 1.27 each on average. These counts move charge from anions to cations, so they compare only between sites with like neighbours, and to about 0.03 electron. In our tests an imbalance of under 0.2 electron followed the gradient poorly.", "At Ca1, Ca2, Ni1, Ni2, Ni3 and Ni4, a coarser mesh of k-points may change the gradient by up to a quarter, or by 0.04 × 10²¹ V/m² where it is small.", "Where the asymmetry is near 1, Vzz's sign and axis say little."]}, "run_times": {"this_property": ["Our DFT code, r²SCAN single point with electric field gradients, 2 runs (28 atoms): 42 s (108 k-points) and 1.8 min (192 k-points) on 16 vCPUs.", "Our DFT code, r²SCAN single point (28 atoms, 162 k-points): 1.9 min on 16 vCPUs (Intel Xeon).", "Together these used 69 vCPU-minutes."]}}